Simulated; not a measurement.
{"material": "rutile TiO₂, as a (001) film clamped to the lattice of MoO₂", "wanted": "its permittivity, soft modes and gap, as a capacitor's dielectric", "series": ["rutile TiO₂, as a (hkl) film clamped to the lattice of MoO₂: the film's plane changes", "rutile TiO₂, as a (001) film clamped to the lattice of an electrode: the electrode changes", "rutile TiO₂, as a (001) film strained towards the lattice of MoO₂: the share of the misfit changes"], "method": "Plane-wave PAW DFT in VASP 6.6.1 (a patched build, r10), at 0 K and without spin, in a neutral periodic cell, Ti₈O₁₆. It has a cutoff of 600 eV, mostly the GW potentials, a correction for Pulay stress, and 16 k-points, moved a quarter of a step off Γ. The learned potential PET-MAD searched for distortions from 33 shaken starts, and PBEsol relaxed its lowest 3 minima and went on from the lowest. Each functional relaxed the atoms and the lattice itself, and went on downhill wherever a vibration at Γ was unstable, alone or with a strain, whose stiffness was taken from the learned potential. So only distortions with this cell's period were tried. The film is a bulk cell with no surfaces, which can stretch and shear out of its plane. Its strain is counted from the stress-free cell's lattice in the same functional, made tetragonal at its own volume, and is positive in tension. The electrode gives only its lattice, which is relaxed in that functional without spin, in a cell that lets its Mo atoms pair. The misfit is between the two crystals' lattices, each averaged to its ideal phase's symmetry. Force constants are by central differences: along all 69 directions in PBEsol, and along the soft and polar ones (9 in r²SCAN+rVV10 and 9 in the LDA) in the others, with PBEsol's between the rest. Optical permittivities and Born charges are by perturbation theory, which VASP doesn't have for meta-GGAs. So each permittivity that is labelled r²SCAN+rVV10 has that functional's structure and forces, but PBEsol's optical part and Born charges on that structure. For fields of 1 MV/cm, the atoms are relaxed at fixed strain under the field's forces on their zero-field Born charges, with the symmetry that the field leaves. Gaps are on a finer mesh through Γ. A hybrid's is for the r²SCAN+rVV10 structure, as PBEsol's gap there plus the hybrid's change from it on a coarse mesh. The dielectric-dependent hybrid is PBE0 with its share of exact exchange set to 1 over PBEsol's mean optical permittivity there.", "definitions": "Permittivities are relative and at fixed strain, for one domain with classical ions at 0 K, and have no part from moving walls, hopping defects or carriers. a, b and c are the conventional axes of the ideal rutile structure, as this cell deforms them. Where it shears them, values along a, b and c are along the three perpendicular directions that lie nearest to them. A mean is a third of the trace. A numerical range is for every force constant being 0.1 eV/Å² stiffer or softer, and a permittivity is given as over a value where a direction that carries a dipole is too flat to resolve. The permittivity between two fields is the change in electric displacement over the change in field, each applied to the relaxed cell. An axis's soft mode is the lowest transverse vibration that gives at least a tenth of the ions' permittivity along it, or else the one that gives most. Where several give about a tenth, a slight change in the forces can change which that is. Even with no strain, a film's plane can split equal vibrations, and so their share. A negative frequency is an imaginary one. A polar distortion is one that allows a polarisation which the ions on their ideal sites wouldn't, and may be only a dopant's off-centring. Shifts are from the nearest ideal sites, less the anions' mean shift. Their polarisation has no part from the electrons, and includes that of the atoms that move around a dopant or vacancy, which isn't ferroelectricity. Space groups hold within 0.012 Å, and coordinations are Hoppe's effective ones. A cell's framework is the bonds of the cations on Ti's sites, up to 1.3 times each one's mean length. The cell counts as its phase while it keeps most of the ideal framework's bonds, gains few others, and keeps roughly its shape, so it may be tilted, distorted, or rebuilt around a dopant.", "known_errors": ["Against measurements, where the first method is judged by marks that were set beforehand. In these checks alone, a cell with any polar distortion counts as having a 1/ε of 0, since none of the measured crystals is ferroelectric.", "1/ε of rutile, anatase, SnO₂ and GeO₂ at room temperature, in r²SCAN+rVV10, PBEsol and the LDA: 7 values are off by a mean 27%, 31% and 21%, or with signs −23%, −31% and −19% (mark 20%). That misses.", "1/ε of rutile, titanates and BaZrO₃ under 50 K, in r²SCAN+rVV10, PBEsol and the LDA: 6 values are off by a mean 32%, 49% and 31%, or with signs −27%, −49% and −2.7% (mark 20%). That misses.", "1/ε between undoped oxides or their axes, in r²SCAN+rVV10, PBEsol and the LDA: 20 changes are off by 23%, 24% and 26% of their mean size (mark 50%); the sign is right in 20, 20 and 20 of 20 (mark 80%). That passes. Scored again afterwards, with each polar cell's own permittivity: 20 changes are off by 24%, 26% and 26% of their mean size; the sign is right in 20, 19 and 20 of 20.", "Anatase's soft mode under strain, with no measurement on strained rutile, in r²SCAN+rVV10, PBEsol and the LDA: 3 changes are off by 113%, 121% and 62% of their mean size (mark 50%); the sign is right in 3, 3 and 3 of 3 (mark 100%). That misses.", "SrTiO₃'s permittivity between ±1 MV/cm at room temperature, from a fit that is probably extrapolated, and which of two directions in rutile a field lowers more, in r²SCAN+rVV10, PBEsol and the LDA: 1 value is off by 39%, 54% and 17%, or with signs 39%, 54% and 17% (mark 30%); the sign is right in 1, 1 and 1 of 1 (mark 100%). That misses.", "Undoped oxides' soft modes at room temperature, in r²SCAN+rVV10, PBEsol and the LDA: 11 values are off by a mean 17%, 27% and 15%, or with signs −14%, −27% and −9% (mark 15%). That misses.", "Lattice constants from rutile to RuO₂, IrO₂ and SnO₂, in r²SCAN+rVV10, PBEsol and the LDA: 6 changes are off by 10%, 17% and 16% of their mean size (mark 20%); the sign is right in 6, 6 and 6 of 6 (mark 100%). That passes.", "Undoped oxides' lattice constants at room temperature, in r²SCAN+rVV10, PBEsol and the LDA: 12 values are off by a mean 0.2%, 0.3% and 1.2%, or with signs −0.2%, −0.3% and −1.2% (mark 0.5%). That passes.", "Undoped oxides' optical permittivity, which for the first method is PBEsol's on its structure, in r²SCAN+rVV10, PBEsol and the LDA: 7 values are off by a mean 15%, 16% and 15%, or with signs 15%, 16% and 15% (mark 10%). That misses.", "Undoped oxides' gaps, mostly optical ones, in HSE06, the dielectric-dependent hybrid, r²SCAN+rVV10, PBEsol and the LDA: 18 values are off by a mean 8%, 6%, 29%, 42% and 40%, or with signs −2.6%, 3.0%, −29%, −42% and −40% (mark 10%); 11 changes are off by 38%, 20%, 38%, 48% and 43% of their mean size (mark 50%); the sign is right in 10, 11, 10, 9 and 10 of 11 (mark 80%). That passes.", "Undoped rutile TiO₂ is much too soft here. Its permittivity in r²SCAN+rVV10 is about 270 along a and 440 along c, against a measured 90 and 167 at room temperature, and 115 and 251 at 4 K (Samara and Peercy). So it probably turns polar too readily with strain or dopants. In PBEsol even the stress-free crystal distorts, by its vibration at (½, ½, ¼), which the real one doesn't.", "A ferroelectric cell's permittivity is that of one frozen domain. So a dopant or strain that makes it more polar can lower it here, and yet raise it at room temperature, by bringing the Curie point nearer. No such permittivity has a check against measurements.", "A finer k-mesh moved a soft mode's force constant by up to 0.1 eV/Å² in rutile, anatase and SrTiO₃, which is about 3% of a permittivity of 100, and 30% of one of 1,000. Equivalent axes can differ by as much. Four cases were repeated whole on finer meshes, which moved their gaps by under 1%.", "In the first 63 repeats in Quantum ESPRESSO, with other potentials, PBEsol's 1/ε differed by a median 3%. Soft crystals differed more: KTaO₃'s permittivity was about 330 here and 2,500 there, and BaO's 109 and 75.", "The learned potential slightly favours polar forms. Of the first 135 cells that were searched again from another seed, two ended lower, by 1 and 4 meV per formula unit. "], "static_permittivity_normal_to_the_film": {"r²SCAN+rVV10": 88.9, "PBEsol": 92.0, "LDA": 94.3}, "static_permittivity_along_a_b_c": {"r²SCAN+rVV10": [47.9, 47.9, 88.9], "PBEsol": [45.5, 45.5, 92.0], "LDA": [48.0, 48.0, 94.3]}, "mean_static_permittivity": {"r²SCAN+rVV10": 61.6, "PBEsol": 61.0, "LDA": 63.5}, "optical_permittivity_along_a_b_c": {"PBEsol on the r²SCAN+rVV10 structure": [5.85, 5.85, 7.91], "PBEsol": [5.8, 5.8, 7.86], "LDA": [5.97, 5.97, 8.05]}, "normal to the film": {"static_permittivity's_numerical_range": {"r²SCAN+rVV10": [86.9, 91.1], "PBEsol": [89.7, 94.6], "LDA": [92.0, 96.8]}, "permittivity_between_fields_of_±1_MV_per_cm": {"r²SCAN+rVV10": 88.6, "PBEsol": 92.0, "LDA": 95.3}, "polarisation_gained_in_each_field_uC_per_cm2": {"r²SCAN+rVV10": [7.76, 7.76], "PBEsol": [8.06, 8.06], "LDA": [8.35, 8.35]}, "energy_stored_in_each_field_J_per_cm3": {"r²SCAN+rVV10": [3.85, 3.85], "PBEsol": [4.0, 4.0], "LDA": [4.18, 4.18]}}, "soft_mode_along_a_b_c_per_cm": {"r²SCAN+rVV10": [133, 133, 199], "PBEsol": [134, 134, 195], "LDA": [138, 138, 200]}, "its_share_of_the_ions'_permittivity": {"r²SCAN+rVV10": [0.51, 0.51, 0.67], "PBEsol": [0.48, 0.48, 0.6], "LDA": [0.46, 0.46, 0.64]}, "the_cell's_lowest_and_highest_optical_vibration_per_cm": {"PBEsol": [96, 765]}, "gap_eV": {"r²SCAN+rVV10": 2.67, "PBEsol": 2.33, "LDA": 2.25, "HSE06": 3.84, "dielectric-dependent hybrid": 3.68}, "dielectric-dependent_hybrid's_share_of_exact_exchange": 0.153, "space_group": {"r²SCAN+rVV10": "I-4", "PBEsol": "I-4", "LDA": "I-4"}, "a_b_c_A": {"r²SCAN+rVV10": [4.848, 4.848, 2.883], "PBEsol": [4.846, 4.846, 2.876], "LDA": [4.814, 4.814, 2.848]}, "angles_deg": {"r²SCAN+rVV10": [90.0, 90.0, 90.0], "PBEsol": [90.0, 90.0, 90.0], "LDA": [90.0, 90.0, 90.0]}, "volume_per_formula_unit_A3": {"r²SCAN+rVV10": 33.88, "PBEsol": 33.77, "LDA": 33.0}, "mean_polar_shift_of_Ti_along_a_b_c_A": {"r²SCAN+rVV10": [0.0, 0.0, 0.0], "PBEsol": [0.0, 0.0, 0.0], "LDA": [0.0, 0.0, 0.0]}, "as_a_film": {"normal_along_a_b_c": [0.0, 0.0, 1.0], "electrode's_a_A": {"r²SCAN+rVV10": [4.848], "PBEsol": [4.846], "LDA": [4.814]}, "strain_of_a_that_sets_the_plane_percent": {"r²SCAN+rVV10": [5.76], "PBEsol": [5.49], "LDA": [5.77]}, "mean_stress_in_the_plane_GPa": {"r²SCAN+rVV10": 10.9, "PBEsol": 9.0, "LDA": 12.0}, "energy_over_the_stress-free_cell_meV_per_formula_unit": {"r²SCAN+rVV10": 168.7, "PBEsol": 134.0, "LDA": 180.1}}, "what_explains_them_in_r²SCAN+rVV10": {"by_element": {"Ti": {"mean_bond_A": 1.928, "shortest_bond_A": 1.838, "coordination": 4.9, "largest_shift_A": 0.24, "mean_PBEsol_born_charge_along_a_b_c_e": [4.95, 4.95, 7.26]}, "O": {"largest_shift_A": 0.07, "mean_PBEsol_born_charge_along_a_b_c_e": [-2.47, -2.47, -3.63]}}, "framework's_bonds": {"ideal": 48, "lost": 0, "new": 0}, "valence_edge": {"over_the_mean_potential_at_the_oxygen_cores_eV": 122.48, "elements'_shares": {"O": 0.94, "Ti": 0.06}}, "conduction_edge": {"over_the_mean_potential_at_the_oxygen_cores_eV": 125.14, "elements'_shares": {"Ti": 0.94, "O": 0.06}}}, "changes": {"from": "rutile TiO₂, as a (001) film at 0% biaxial strain", "1000 over the static permittivity normal to the film": {"r²SCAN+rVV10": 8.9, "PBEsol": 9.8, "LDA": 7.6, "methods_agree_on_the_sign": "yes"}, "1000 over the mean static permittivity": {"r²SCAN+rVV10": 13.1, "PBEsol": 14.4, "LDA": 11.7, "methods_agree_on_the_sign": "yes"}, "the permittivity between fields of ±1 MV/cm normal to the film": {"r²SCAN+rVV10": -215.4, "PBEsol": -323.0, "LDA": -176.7, "methods_agree_on_the_sign": "yes"}, "the gap, in eV": {"r²SCAN+rVV10": 0.46, "PBEsol": 0.46, "LDA": 0.41, "HSE06": 0.44, "dielectric-dependent hybrid": 0.68, "methods_agree_on_the_sign": "yes"}}, "r²SCAN+rVV10_structure": {"cell_A": [[4.848, 4.848, 0.0], [4.848, -4.848, 0.0], [-4.848, 0.0, -5.766]], "fractional_positions": {"Ti": "0.3787 0.9097 0.7498; 0.1036 0.6523 0.2499; 0.8711 0.3400 0.7498; 0.2774 0.2714 0.5001; 0.6462 0.0976 0.2499; 0.0350 0.9963 0.0002; 0.7227 0.7288 0.5001; 0.4653 0.5039 0.0002", "O": "0.3755 0.1839 0.7517; 0.3756 0.5600 0.7509; 0.0648 0.7553 0.5007; 0.4432 0.7538 0.5021; 0.1296 0.3102 0.2493; 0.1267 0.9318 0.2479; 0.1911 0.4987 0.9983; 0.8763 0.0679 0.7517; 0.8753 0.6908 0.7509; 0.5589 0.2483 0.5021; 0.9359 0.2454 0.5007; 0.6197 0.4391 0.2493; 0.3071 0.9995 0.9983; 0.6842 0.9994 0.9991; 0.6212 0.8161 0.2479; 0.8150 0.4997 0.9991"}}, "run_times": ["a search with the learned potential PET-MAD, 3 runs (12 to 24 atoms): 35 to 75 s each on 16 vCPUs (AMD EPYC).", "PBEsol relaxation in VASP, 9 runs (12 to 24 atoms): 153 to 577 s each on 16 vCPUs (AMD EPYC, Intel Xeon).", "PBEsol forces on displaced atoms in VASP, 12 runs (24 atoms): 512 to 931 s each on 16 vCPUs (AMD EPYC, Intel Xeon).", "r²SCAN+rVV10 relaxation in VASP, 3 runs (12 to 24 atoms): 631 to 1,492 s each on 16 vCPUs (AMD EPYC, Intel Xeon).", "PBEsol permittivity and Born charges by perturbation theory in VASP, 3 runs (24 atoms): 1,214 to 1,236 s each on 16 vCPUs (AMD EPYC).", "r²SCAN+rVV10 forces on displaced atoms in VASP, 5 runs (24 atoms): 730 to 1,046 s each on 16 vCPUs (AMD EPYC, Intel Xeon).", "r²SCAN+rVV10 relaxation under constant forces in VASP (24 atoms): 1,567 s on 16 vCPUs (AMD EPYC).", "r²SCAN+rVV10 levels on a fine mesh in VASP (24 atoms): 582 s on 16 vCPUs (AMD EPYC).", "PBEsol relaxation under constant forces in VASP (24 atoms): 173 s on 16 vCPUs (Intel Xeon).", "PBEsol levels on a fine mesh in VASP, 3 runs (24 atoms): 255 to 295 s each on 16 vCPUs (AMD EPYC).", "LDA relaxation in VASP, 3 runs (12 to 24 atoms): 319 to 877 s each on 16 vCPUs (AMD EPYC).", "LDA forces on displaced atoms in VASP, 2 runs (24 atoms): 286 to 885 s each on 16 vCPUs (AMD EPYC, Intel Xeon).", "LDA permittivity and Born charges by perturbation theory in VASP (24 atoms): 998 s on 16 vCPUs (AMD EPYC).", "LDA relaxation under constant forces in VASP (24 atoms): 422 s on 16 vCPUs (AMD EPYC).", "LDA levels on a fine mesh in VASP (24 atoms): 195 s on 16 vCPUs (Intel Xeon).", "HSE06 single point in VASP, 2 runs (24 atoms): 667 to 716 s each on 32 vCPUs (AMD EPYC).", "dielectric-dependent hybrid single point in VASP (24 atoms): 361 s on 32 vCPUs (Intel Xeon)."]}